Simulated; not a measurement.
{"formula": "W3Te2Se4", "space_group": "P3m1", "property": "effective masses", "method": {"name": "r²SCAN+rVV10 without spin–orbit coupling or phonons, as the bare bands' conductivity masses, averaged over each edge's carriers at 300 K", "program": "The DFT code and BoltzTraP2 26.3.1", "known_error": "In our tests against HSE06 with spin–orbit coupling, r²SCAN's mean masses were 8% off for the electrons of 12 semiconductors and 13% off for the holes of nine, which were mostly too light."}, "notes": ["A carrier's mass is the harmonic mean over directions.", "The distance to the next band is the least at one k-point, among the states within 0.1 eV of the edge.", "Spin–orbit coupling on its heavy atoms can change the masses markedly.", "Values are capped at 50 mₑ. A heavier mass is only rough, and the interpolation's noise can make it far too light.", "The remaining notes are on the crystal's structure and ground state.", "Without spin–orbit coupling, a narrow gap in r²SCAN+rVV10 of a compound of Sb, Te, Hg or Tl can be too wide as well as too narrow.", "With spin–orbit coupling a gap in r²SCAN+rVV10 is usually too narrow, so it needn't be nearer the real one than the gap without."], "values": {"electron_mass_mₑ": 0.48, "electron_masses_by_direction_mₑ": {"in the ab plane": 0.32, "along c": "over 50"}, "electron_density_of_states_mass_mₑ": 1.8, "effective_density_of_conduction_states_at_300_K_per_cm3": 6.1e+19, "conduction_bottom_at": "K", "distance_to_the_next_conduction_band_eV": 0.0, "hole_mass_mₑ": 0.88, "hole_masses_by_direction_mₑ": {"in the ab plane": 0.59, "along c": "over 50"}, "hole_density_of_states_mass_mₑ": 1.7, "effective_density_of_valence_states_at_300_K_per_cm3": 5.6e+19, "valence_top_at": "H", "distance_to_the_next_valence_band_eV": 0.61}, "structure": {"cell": {"a": 3.373, "c": 20.928}, "sites": [["W", "1a", 0, 0, 0], ["W", "1a", 0, 0, 0.3598], ["W", "1b", "1/3", "2/3", 0.6708], ["Te", "1b", "1/3", "2/3", 0.0892], ["Te", "1b", "1/3", "2/3", 0.9108], ["Se", "1a", 0, 0, 0.5925], ["Se", "1a", 0, 0, 0.7492], ["Se", "1b", "1/3", "2/3", 0.2814], ["Se", "1b", "1/3", "2/3", 0.4381]], "relaxed_in": "r²SCAN+rVV10", "starting_structure": "a calculated one from the Alexandria database"}, "ground_state": {"method": "r²SCAN+rVV10", "program": "dft", "energy_above_hull_meV_per_atom": 50, "magnetic_order": "none"}, "notes_on_the_results": {"notes": ["The conduction band comes within 0.02 eV of its bottom at H too.", "Electrons, whose edge lies at K: 0.32 mₑ in the ab plane and over 340 along c, with a harmonic mean of 0.48. Their band comes within 0.02 eV of that edge at H, where the gap counts as direct. Their density-of-states mass, with all bands and valleys, is 1.80 mₑ. Two bands meet at the edge, to within 5 meV.", "Holes, whose edge lies at H: 0.59 mₑ in the ab plane and 800 along c, with a harmonic mean of 0.88. Their density-of-states mass, with all bands and valleys, is 1.71 mₑ. At the edge's own wavevector, the next band lies 0.61 eV lower. Among the states within 0.1 eV of the edge, that vertical distance is no smaller."]}, "run_times": {"this_property": ["r²SCAN+rVV10 single point with band energies, 3 runs (9 atoms, 98 k-points): from 12 s (bands at 1 k-point) to 21 s (bands at 38 k-points) on 4 vCPUs (AMD EPYC), summing to 53 s.", "r²SCAN+rVV10 single point with band energies, 4 runs (9 atoms, 98 k-points): from 16 s (bands at 175 k-points) to 30 s (bands at 320 k-points) on 16 vCPUs (AMD EPYC), summing to 82 s.", "BoltzTraP2, band interpolation and Boltzmann transport (9 atoms, 4 bands, 355 irreducible k-points): 17 s on 4 vCPUs (AMD EPYC).", "Together these used 27 vCPU-minutes."]}}